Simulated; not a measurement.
{"formula": "K3InO3", "space_group": "P-1", "property": "spin–orbit splittings at the band edges", "method": {"name": "r²SCAN with spin–orbit coupling", "program": "dft", "known_error": "In our tests on 11 semiconductors with no atom heavier than tellurium, r²SCAN's split-off energies were typically 5% under the measured ones (in Carrier and Wei, arXiv:cond-mat/0403409), while its gaps are usually too narrow, and its spin splittings have had only one test against measurement (Sakano et al., arXiv:1205.3005)."}, "notes": ["The bands, and so the gap, were made self-consistent with spin–orbit coupling, with no atom moved.", "The crystal has an inversion, which with time reversal keeps every level twofold, so no band's spins are split.", "The remaining notes are on the crystal's structure and ground state.", "The gap of an oxide of Zn, Cd, In or tetravalent Sn in r²SCAN is often half the real one."], "values": {"r²SCAN_gap_without_the_coupling_eV": 2.43, "r²SCAN_gap_with_the_coupling_eV": 2.43, "valence_top_at": "Γ", "conduction_bottom_at": "Γ", "valence_spin_splitting_meV": 0, "valence_spin_splitting_coefficient_α_eV_Å": 0, "conduction_spin_splitting_meV": 0, "conduction_spin_splitting_coefficient_α_eV_Å": 0}, "structure": {"cell": {"a": 6.532, "b": 6.68, "c": 7.203, "alpha": 65.39, "beta": 90.29, "gamma": 85.33}, "sites": [["K", "2i", 0.0651, 0.2602, 0.4396], ["K", "2i", 0.1417, 0.2685, 0.9748], ["K", "2i", 0.4342, 0.7644, 0.7517], ["In", "2i", 0.3658, 0.6778, 0.3197], ["O", "2i", 0.2478, 0.5819, 0.1104], ["O", "2i", 0.2568, 0.96, 0.3419], ["O", "2i", 0.3152, 0.4246, 0.62]], "relaxed_in": "r²SCAN", "starting_structure": "a calculated one from the Open Quantum Materials Database"}, "ground_state": {"method": "r²SCAN", "program": "dft", "energy_above_hull_meV_per_atom": 9, "magnetic_order": "none"}, "notes_on_the_results": {"notes": ["Without the coupling, neither edge is a threefold level that lies clear of the other bands, so no split-off energy is given."]}, "run_times": {"this_property": ["r²SCAN+SOC single point with band energies (14 atoms, 36 k-points, with a search for the band edges over many further k-points): 16 s on 16 vCPUs (AMD EPYC)."]}}